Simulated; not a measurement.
{"formula": "Sc4RuCu3", "space_group": "P4/mmm", "property": "Bader charges", "method": {"name": "r²SCAN, with Bader's analysis of the density", "program": "our DFT code", "known_error": "In our tests on over 100 crystals, our DFT code's and VASP's mean charges of an element differed by 0.01 e in the median, and by about 0.3 e at most, in perchlorates, where our DFT code's match a calculation with all the electrons."}, "notes": ["Sites are numbered by element in the order of the structure's list, and are given only where an element's atoms differ by 0.05 e or more.", "A Bader charge is not an oxidation state: in a salt it's usually smaller, and in an alloy it also counts how the atoms share the space.", "Our own script averages the atoms' charges, and gives any maximum of the density on a bond between two like atoms of a non-metal or metalloid to those atoms.", "Electrons between the atoms, as in an electride, count as an atom's unless the density has a maximum there."], "structure": {"cell": {"a": 3.232, "c": 12.88}, "sites": [["Sc", "2g", 0, 0, 0.1194], ["Sc", "2g", 0, 0, 0.3741], ["Ru", "1c", 0.5, 0.5, 0], ["Cu", "1d", 0.5, 0.5, 0.5], ["Cu", "2h", 0.5, 0.5, 0.2488]], "relaxed_in": "r²SCAN", "starting_structure": "a calculated one from the Alexandria database"}, "values": {"mean_charges_e": {"Sc": 1.49, "Ru": -1.76, "Cu": -1.4}, "charges_of_unlike_sites_e": {"Cu1": -1.46, "Cu2": -1.37}, "mean_basin_volumes_Å3": {"Sc": 11.2, "Ru": 24.0, "Cu": 21.9}}, "ground_state": {"method": "r²SCAN", "program": "our DFT code", "energy_above_hull_meV_per_atom": 1, "magnetic_order": "none"}, "run_times": {"this_property": ["Our DFT code, r²SCAN single point with Bader charges (8 atoms, 676 k-points): 26 s on 4 vCPUs (AMD EPYC)."]}}